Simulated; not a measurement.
{"formula": "CaAl2TiO6", "space_group": "C2/c", "property": "relaxed structure and formation energy", "method": {"name": "r²SCAN", "program": "dft", "known_error": "On oxides and halides in our tests, it missed measured formation enthalpies by 0.07 eV per atom and volumes by 1% on average. Its competing phases and elements may have used any of our builds. Put on one zero, their energies agreed within 0.13 meV per atom in nine of ten, but about one magnetic run in fifty ended in another state."}, "notes": ["A learned potential took the relaxation's first steps, and DFT finished it. No distortion of lower symmetry was looked for, except any that an order of spins or orbitals brings, so the crystal may be unstable against one.", "The hull is built from a list of measured and predicted phases of these elements, in the same method. Most of those were relaxed by a learned potential and then loosely by DFT, which in a few left the potential's cell as it was.", "In our tests the cohesive energies of 22 transition metals missed by 0.4 eV per atom on average, and a compound carries its elements' errors in proportion.", "A label such as O1 counts that element's sites, in the structure's order.", "The formation energy is relative to fcc Ca, fcc Al, ω-Ti (lower in r²SCAN than its usual form) and O₂ molecules.", "Our list of phases has no other structure of this formula, so none was compared.", "In a wide-gap oxide of Ti, V, Nb, Ta, Mo or W, the gap in r²SCAN is typically 0 to 15% below the measured edge of absorption, by our tests."], "values": {"formation_energy_eV_per_atom": -3.285, "energy_above_hull_meV_per_atom": 93, "cohesive_energy_eV_per_atom": 6.38, "band_gap_eV": 4.29, "gap_is_direct": false, "least_direct_gap_eV": 4.33, "density_g_per_cm3": 3.17, "volume_Å3_per_atom": 12.48, "magnetic_order": "none", "dimensions_of_bonding": 3, "is_polar": false, "nearest_neighbours_Å": {"Al–O": 1.79, "Ti–O": 1.82, "Ca–O": 2.37}, "neighbours": {"Ca": "8 O (6 at 2.37 to 2.43 and 2 at 3.05 Å)", "Al": "5 O at 1.79 to 1.97 Å [AlO₅ trigonal bipyramid]", "Ti": "4 O at 1.82 Å [TiO₄, with angles of 96, 98, 115 and 130°]", "O1": "1 Al at 1.81 Å, 1 Ti at 1.82 Å (Al–O–Ti 135°) and 1 Ca at 2.42 Å", "O2": "3 Al (1 at 1.79, 1 at 1.80 and 1 at 1.97 Å) and 1 Ca at 3.05 Å", "O3": "1 Ti at 1.82 Å, 1 Al at 1.86 Å (Ti–O–Al 128°) and 2 Ca at 2.37 and 2.43 Å"}, "shortest_distances_of_other_pairs_Å": {"Al–Al": 2.78, "Ca–Ti": 3.13, "Al–Ti": 3.31, "Ca–Al": 3.57, "Ca–Ca": 3.76}, "lowest_mixture_of_other_formulas": [{"formula": "Al2O3", "space_group": "R-3c", "share_of_atoms": 0.5, "formation_energy_eV_per_atom": -3.308, "structure_is_from": "the Materials Project"}, {"formula": "CaTiO3", "space_group": "Pnma", "share_of_atoms": 0.5, "formation_energy_eV_per_atom": -3.447, "structure_is_from": "the Materials Project"}], "energy_above_that_mixture_meV_per_atom": 93}, "structure": {"cell": {"a": 8.692, "b": 10.685, "c": 5.974, "beta": 115.89}, "sites": [["Ca", "4e", 0, 0.1068, 0.25], ["Al", "8f", 0.1294, 0.4266, 0.1718], ["Ti", "4e", 0, 0.8047, 0.25], ["O", "8f", 0.099, 0.267, 0.0576], ["O", "8f", 0.1193, 0.45, 0.4632], ["O", "8f", 0.1326, 0.0817, 0.6887]], "relaxed_in": "r²SCAN", "before_relaxation": {"source": "a calculated one from the Alexandria database", "space_group": "C2/c", "cell": {"a": 8.811, "b": 10.788, "c": 6.015, "beta": 115.64}, "sites": [["Ca", "4e", 0, 0.1069, 0.25], ["Al", "8f", 0.1292, 0.4265, 0.171], ["Ti", "4e", 0, 0.8051, 0.25], ["O", "8f", 0.0976, 0.267, 0.0564], ["O", "8f", 0.1188, 0.4504, 0.4622], ["O", "8f", 0.1334, 0.082, 0.6896]]}}, "notes_on_the_results": {"notes": ["Through its 8 O, Ca shares edges with 2 Ca, 4 Al and 3 Ti, and corners with 4 Al. Through its 5 O, Al shares edges with 2 Ca and 2 Al, and corners with 2 Ca, 2 Al (Al–O–Al 140°) and 2 Ti. Through its 4 O, Ti shares edges with 3 Ca, and corners with 4 Al.", "No moments survive from a start with parallel spins.", "The band gap is indirect, from a point near k = (0.59, 0, −0.32) to the zone-boundary point k = (0, 1, 0). The least direct gap lies at a point near k = (0.51, 0, −0.32). Here k is in the reciprocal axes of the conventional cell."]}, "run_times": {"relaxation_and_ground_state": ["The learned potential PET-MAD, first guess at the structure, which DFT may not use (20 atoms): 14 s on 4 vCPUs (AMD EPYC).", "r²SCAN single point (20 atoms, 36 k-points, spin-polarised): 18 s on 4 vCPUs (AMD EPYC).", "r²SCAN single point (20 atoms, 175 k-points): 11 s on 16 vCPUs (AMD EPYC).", "r²SCAN relaxation (20 atoms, 36 k-points, 5 steps): 11 s on 16 vCPUs (AMD EPYC).", "r²SCAN single point with band energies, 2 runs (20 atoms, 36 k-points): 11 s (bands at 35 k-points) and 17 s (bands at 108 k-points) on 16 vCPUs (AMD EPYC).", "r²SCAN single point with band energies (20 atoms, 36 k-points, bands at 15 k-points): 14 s on 4 vCPUs (AMD EPYC).", "Together these used 16 vCPU-minutes."]}}